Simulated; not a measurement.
{"formula": "TiNbMoAl", "space_group": "F-43m", "property": "relaxed structure and formation energy", "method": {"name": "r²SCAN", "program": "our DFT code", "known_error": "On alloys and other crystals with few anions or none in our tests, it missed measured formation enthalpies by 0.05 eV per atom and volumes by 1.5% on average. Its competing phases and elements may have used any of our builds. Put on one zero, their energies agreed within 0.13 meV per atom in nine of ten, but about one magnetic run in fifty ended in another state."}, "notes": ["A learned potential took the relaxation's first steps, and DFT finished it. No distortion of lower symmetry was looked for, except any that an order of spins or orbitals brings, so the crystal may be unstable against one.", "The hull is built from a list of measured and predicted phases of these elements, in the same method. Most of those were relaxed by a learned potential and then loosely by DFT, which in a few left the potential's cell as it was.", "In our tests the cohesive energies of 22 transition metals missed by 0.4 eV per atom on average, and a compound carries its elements' errors in proportion.", "The states at the Fermi level are averaged over about 0.1 eV.", "The formation energy is relative to ω-Ti (lower in r²SCAN than its usual form), bcc Nb, bcc Mo and fcc Al.", "Our list of phases has no other structure of this formula, so none was compared."], "values": {"formation_energy_eV_per_atom": -0.281, "energy_above_hull_meV_per_atom": 47, "cohesive_energy_eV_per_atom": 5.37, "band_gap_eV": 0.0, "states_at_fermi_level_per_eV_per_atom": 0.13, "unenhanced_sommerfeld_coefficient_mJ_per_K2_per_mol_of_atoms": 0.32, "density_g_per_cm3": 6.7, "volume_Å3_per_atom": 16.35, "magnetic_order": "none", "dimensions_of_bonding": 3, "is_polar": false, "nearest_neighbours_Å": {"Nb–Mo": 2.77, "Ti–Al": 2.77, "Ti–Mo": 2.77}, "neighbours": {"Ti": "4 Mo at 2.77 Å, 4 Al at 2.77 Å and 6 Nb at 3.20 Å", "Nb": "4 Mo at 2.77 Å, 4 Al at 2.77 Å and 6 Ti at 3.20 Å", "Mo": "4 Ti at 2.77 Å, 4 Nb at 2.77 Å and 6 Al at 3.20 Å", "Al": "4 Ti at 2.77 Å, 4 Nb at 2.77 Å and 6 Mo at 3.20 Å"}, "lowest_mixture_of_other_formulas": [{"formula": "Ti3MoAl2", "space_group": "P-3m1", "share_of_atoms": 0.5, "formation_energy_eV_per_atom": -0.417, "structure_is_from": "our own calculations"}, {"formula": "Nb4Mo5", "space_group": "P-3m1", "share_of_atoms": 0.236, "formation_energy_eV_per_atom": -0.133, "structure_is_by_analogy": true}, {"formula": "Nb2Al", "space_group": "P4_2/mnm", "share_of_atoms": 0.207, "formation_energy_eV_per_atom": -0.349, "structure_is_from": "the Materials Project"}, {"formula": "NbMo5Al2", "space_group": "Pm", "share_of_atoms": 0.057, "formation_energy_eV_per_atom": -0.275, "structure_is_from": "our own calculations"}], "energy_above_that_mixture_meV_per_atom": 47}, "measured": ["Measured on AlTiNbMo (bcc, Im-3m): density 6.5 g/cm³."], "structure": {"cell": {"a": 6.395}, "sites": [["Ti", "4a", 0, 0, 0], ["Nb", "4b", 0.5, 0.5, 0.5], ["Mo", "4c", 0.25, 0.25, 0.25], ["Al", "4d", 0.75, 0.75, 0.75]], "relaxed_in": "r²SCAN", "before_relaxation": {"source": "a calculated one from the Alexandria database", "space_group": "F-43m", "cell": {"a": 6.414}, "sites": [["Ti", "4a", 0, 0, 0], ["Nb", "4b", 0.5, 0.5, 0.5], ["Mo", "4c", 0.25, 0.25, 0.25], ["Al", "4d", 0.75, 0.75, 0.75]]}}, "repeats": [{"of": "relaxation and ground state", "report": ["VASP relaxed TiNbMoAl again in r²SCAN, from our DFT code's structure but with its own starting spins, with VASP's own PAW files and energies of the elements. Our DFT code's values are in brackets.", "It has space group F-43m, with a = 6.396 Å (6.395 Å).", "Formation energy: −0.282 eV per atom (−0.281).", "Volume: 16.35 Å³ per atom (16.35).", "Gap: 0.00 eV (0.00)."], "run_times": {"this_calculation": ["The learned potential PET-OMat, finite-difference Hessian to precondition DFT's relaxation, 2 runs (4 atoms): 7 to 8 s each on 4 vCPUs (Intel Xeon)."]}}], "notes_on_the_results": {"notes": ["No lower state came from starting with parallel or opposed spins.", "It has no gap, as the valence and conduction bands overlap, by at least 0.26 eV."]}, "run_times": {"relaxation_and_ground_state": ["The learned potential PET-MAD, first guess at the structure, which DFT may not use (4 atoms): 10 s on 4 vCPUs (AMD EPYC).", "Our DFT code, r²SCAN single point, 8 runs: from 4 s (4 atoms, 8×8×8 k-mesh, light settings) to 17 s (8 atoms, 256 k-points, spin-polarised, light settings) on 4 vCPUs (Intel Xeon), summing to 68 s.", "Our DFT code, r²SCAN relaxation, 2 runs (4 atoms): 5 s (7×7×7 k-mesh, 4 steps) and 13 s (15×15×15 k-mesh, 3 steps) on 4 vCPUs (Intel Xeon).", "Our DFT code, r²SCAN single point with band energies, 4 runs (4 atoms, 9×9×9 k-mesh): from 6 s (bands at 24 k-points) to 12 s (bands at 378 k-points) on 4 vCPUs (Intel Xeon), summing to 33 s.", "Together these used 8.6 vCPU-minutes."]}}